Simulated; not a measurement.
{"formula": "Fe2VO3(PO4)", "space_group": "Cm", "property": "dielectric response", "method": {"name": "r²SCAN+U (U = 2.5 eV on Fe and 1 eV on V) finite displacements for the vibrations and the Born charges, by forces and Berry phases, and HSE06 perturbation theory for the electronic permittivity, at 0 K, in its magnetic order", "program": "dft", "known_error": "In our tests of this method on magnetic insulators in which HSE06 gave a value, most of them with a U, the electronic permittivity was typically 5% from the measured one (12 crystals, whose mean errors reached 10%), and the static one typically 7% (15, many measured at room temperature, whose mean errors reached 21%)."}, "notes": ["Perturbation theory here doesn't take r²SCAN with spin, so the electronic permittivity is HSE06's, on the same structure.", "The indices and the reflectance, at normal incidence, hold well below the gap and above the vibrations, and the polarisability is by Clausius and Mossotti's relation. A single permittivity is a mean over directions, and the single index and the reflectance follow from the mean electronic permittivity. The principal indices are listed lowest first, and the birefringence is their spread.", "Tensors have x along a and y in the plane of a and b, and a Born tensor is that of the atom at its site's listed position, with a row for each direction of the field. An element's sites are numbered in the structure's order.", "The listed frequencies are harmonic, at Γ and transverse, with each degenerate set given once, and a negative one is imaginary. Stability away from Γ wasn't calculated.", "The remaining notes are on the crystal's structure and ground state.", "In our tests on oxides, the gap in r²SCAN with a U missed measured ones by 0.5 eV on average, and was about as often too wide as too narrow.", "r²SCAN+U can choose the wrong magnetic order, or give one to a crystal that really has none."], "caution": "Some of these results are doubtful; see the notes after them.", "values": {"static_permittivity": null, "electronic_permittivity": 4.24, "ionic_permittivity": null, "refractive_index": 2.06, "principal_refractive_indices": [1.961, 2.094, 2.118], "birefringence": 0.157, "reflectance_below_the_gap": 0.12, "electronic_polarisability_Å3_per_formula_unit": 15.8, "static_permittivity_tensor": null, "electronic_permittivity_tensor": [[3.88, 0, 0.14], [0, 4.39, 0], [0.14, 0, 4.46]], "born_charges_e": [{"site": "Fe", "mean": 2.77, "tensor": [[2.56, -0.09, 0.02], [-0.39, 2.71, -0.45], [0.17, -0.35, 3.03]]}, {"site": "V", "mean": 4.96, "tensor": [[5.01, 0, 0.05], [0, 4.75, 0], [-0.48, 0, 5.11]]}, {"site": "P", "mean": 4.51, "tensor": [[5.14, 0, -0.32], [0, 4.06, 0], [-0.61, 0, 4.35]]}, {"site": "O1", "mean": -1.96, "tensor": [[-1.46, 0, -0.86], [0, -0.78, 0], [-1.1, 0, -3.62]]}, {"site": "O2", "mean": -2.35, "tensor": [[-4.86, 0, 1.12], [0, -0.89, 0], [1.55, 0, -1.3]]}, {"site": "O3", "mean": -2.12, "tensor": [[-2.53, 0, -0.76], [0, -1.66, 0], [-0.61, 0, -2.19]]}, {"site": "O4", "mean": -2.07, "tensor": [[-1.79, 0.1, 0.23], [0.42, -2.26, -0.85], [0.16, -1.07, -2.15]]}, {"site": "O5", "mean": -2.22, "tensor": [[-1.42, 0.05, 0.14], [0.11, -3.18, -1.81], [0.29, -1.48, -2.05]]}], "infrared_active_frequencies_cm-1": [-100, 125, 130, 161, 176, 193, 197, 208, 211, 264, 265, 307, 308, 333, 337, 373, 390, 399, 443, 485, 529, 547, 635, 773, 777, 820, 950, 1003, 1020, 1037], "permittivity_that_each_adds": null, "other_optical_frequencies_cm-1": [], "highest_polar_longitudinal_frequency_cm-1": 1142}, "structure": {"cell": {"a": 6.428, "b": 8.59, "c": 4.72, "beta": 101.43}, "sites": [["Fe", "4b", 0, 0.1916, 0], ["V", "2a", 0.2621, 0, 0.5944], ["P", "2a", 0.7341, 0, 0.4053], ["O", "2a", 0.1279, 0, 0.2471], ["O", "2a", 0.5303, 0, 0.533], ["O", "2a", 0.9165, 0, 0.6741], ["O", "4b", 0.2376, 0.3528, 0.2214], ["O", "4b", 0.2599, 0.1681, 0.7879]], "relaxed_in": "r²SCAN+U (U = 2.5 eV on Fe and 1 eV on V)", "starting_structure": "a calculated one from the Open Quantum Materials Database"}, "ground_state": {"method": "r²SCAN+U", "program": "dft", "energy_above_hull_meV_per_atom": 20, "magnetic_order": "ferromagnetic", "kind_of_order_is_decided_in_this_method": false}, "notes_on_the_results": {"notes": ["The static permittivity is too unsure to count as a result. A vibration at Γ is imaginary, at 100i cm⁻¹, so in r²SCAN+U the crystal would distort, unless zero-point motion or heat holds it. The ions' response holds only at a minimum. Moving the atoms along the vibration at 100i cm⁻¹ would lower the space group to P1. From the electrons and the real vibrations alone, the static permittivity would be 12.8 along b, and from 12.8 to 22.2 in the plane of a and c, with a mean of 15.9. That leaves out a polar vibration that came out imaginary or at zero, so a real crystal's value may be far higher for a field along that vibration's dipole.", "The lowest optical vibration's kinetic energy is 80% Fe and 20% O, and the highest one's 86% O and 14% P.", "Where the gap without exact exchange is narrow or closed, as it is here, HSE06's electronic permittivity can be far off.", "For comparison, the crystal was relaxed again and calculated wholly in PBEsol, with a U of 3.5 eV on Fe and 2.4 eV on V. Its volume there is 0.6% smaller. Its gap on the k-mesh is then 1.12 eV. That gives a mean electronic permittivity of 5.06 and a static one of 16.3, with the lowest vibration at 71 cm⁻¹. That relaxation, and any run in PBEsol with phonons or Berry phases, count in this record's times, but not in its values.", "The remaining notes are on the crystal's structure and ground state.", "The magnetic order is undecided, since the lowest states are too close to rank with confidence."]}, "run_times": {"this_property": ["r²SCAN+U finite-difference Γ-point phonons with their ground state (11 atoms, 200 k-points, spin-polarised): 16 min on 16 vCPUs (Intel Xeon).", "r²SCAN+U single point with Berry-phase polarisation, 39 runs (11 atoms, 392 k-points, spin-polarised): 17 s to 2.5 min each on 16 vCPUs, summing to 44 min.", "HSE06 single point (11 atoms, 75 k-points, spin-polarised): 5.3 min on 16 vCPUs (Intel Xeon).", "HSE06 DFPT permittivity and Born charges with their ground state (11 atoms, 75 k-points, further k-points of its own for the field's response, spin-polarised): 3.6 min on 32 vCPUs (Intel Xeon).", "PBEsol+U single point, 5 runs (11 atoms, spin-polarised): from 8 s (48 k-points, light settings) to 50 s (324 k-points) on 4 vCPUs (Intel Xeon), summing to 1.8 min.", "PBEsol+U search for the lowest filling of the orbitals, 2 runs (11 atoms, 3×3×3 k-mesh, spin-polarised, light settings): 12 to 47 s each on 4 vCPUs (Intel Xeon).", "PBEsol+U relaxation (11 atoms, 80 k-points, spin-polarised, 8 steps): 43 s on 4 vCPUs (Intel Xeon).", "PBEsol+U single point with band energies, 2 runs (11 atoms, 324 k-points, spin-polarised): 9 s (bands at 31 k-points) and 19 s (bands at 148 k-points) on 16 vCPUs (AMD EPYC).", "PBEsol+U single point with band energies (11 atoms, 324 k-points, bands at 10 k-points, spin-polarised): 36 s on 4 vCPUs (Intel Xeon).", "PBEsol+U DFPT Γ-point phonons, permittivity and Born charges with their ground state (11 atoms, 200 k-points, 800-point k-mesh for the field's response in a reduced basis, 12×12×12 k-mesh for the sum of the electric susceptibility, spin-polarised): 11 min on 16 vCPUs (Intel Xeon).", "Together these used 23 vCPU-hours."]}}